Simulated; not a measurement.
{"material": "PdCoO₂ on ZnSe(110)", "family": "semiconductors under one contact", "design": {"semiconductor": "ZnSe", "face": "(110)", "contact": "PdCoO2"}, "name": "PdCoO₂ on ZnSe(110)", "semiconductor": "ZnSe", "semiconductor_face": "(110)", "contact": "PdCoO2", "contact_structure": "delafossite", "contact_space_group": "R-3m", "spin": "none, so any magnetic order is left out", "terminating_element": null, "segregated_element": null, "method": "Periodic cells of alternating semiconductor and contact, each with two interfaces and its own orientation of the contact, which takes the strain. The learned potential PET-MAD chose each cell's endings and arrangement. Our DFT code then relaxed all but the semiconductor's middle in r²SCAN (PAW, 480 eV). A barrier joins r²SCAN's Fermi level to the bulk's HSE06 band edges through the electrostatic potential in that middle, with spin–orbit coupling in the valence edge. It and the interface energy are means of the cell's two interfaces. The interface energy is against the bulk semiconductor and the strained contact, whose strain energy is the learned potential's, at the chemical potentials given, which are in the middle of any range that is left free, and against the pure element for any added atoms. That with no reservoir has each cell at the potentials that favour it least, of those that the two crystals allow. A relaxation has settled once its forces are under 0.12 eV/Å and the next step promises under 0.03 eV, or once they are under 0.35 eV/Å and two steps have gained under 0.03 eV.", "check_against_measurements": {"summary": "The calculated electron barriers were compared with 84 published values, for cleanly laid metals and a few silicides on 16 semiconductors, and their difference between two semiconductors under one contact was 0.42 eV off (root mean square), or 0.38 eV without two partly finished cases. Diamond, SiC, GaN and ZnO were then set aside, as their barriers had been 0.6 to 1.2 eV off in separate checks of changing the contact, and on the other eleven it was 0.30 eV off, against 0.58 eV for predicting none, with barriers that were 0.16 eV too low on average, and nearly 0.4 eV on ZnS, ZnTe and CdTe. The difference between two contacts on one III–V crystal was worse than predicting none, and so was that between two nitrides or other such compounds on Si or Ge. On Ge, counting a later comparison, six of the seven contacts that were calculated under 0.35 eV measure 0.49 to 0.60. The ordered alloys, InAs, GaSb, AlSb, AlP, BP, BAs, BeTe, CdSe, the polar faces of CdS, compound contacts on any of these but Si and Ge, hole barriers, interface energies and the effect of changing the face are unchecked.", "properties": {"electron barrier": {"bar": "missed, with an error in a change of 0.42 eV, against a bar of 0.40 and 1.50 for predicting no change, once two partly finished cases are counted", "least_change_taken_as_resolved": "0.45 eV"}}, "failed": {"a barrier's change between two contacts on one III–V crystal": "an error in a change of 0.22 eV, against a bar of 0.40 and 0.17 for predicting no change", "a barrier's change between two nitrides or other such compounds on Si or Ge": "an error in a change of 0.36 eV, against a bar of 0.40 and 0.26 for predicting no change"}}, "notes": ["every interface is clean and at 0 K; the search lets the outer 3 to 4 Å of each crystal mix, which for a reactive metal can take up most or all of the contact, as that may be only 11 Å thick", "the search is short and can miss the lowest arrangement, and the barriers have no image lowering or band bending", "the k-mesh is shifted to leave out the zone's centre, so states at a band's very edge aren't sampled; a negative barrier means that the Fermi level lies in the band, and its size is rough", "VASP supplied the band edges' small steps from the k-mesh to the true extrema, and the spin–orbit shift"], "caution": "Some of these results are doubtful; see the notes after them.", "electron_barrier_eV": 1.57, "hole_barrier_eV": 0.72, "hse06_band_gap_eV": 2.29, "interface_energy_J_per_m2": -0.75, "interface_energy_with_no_reservoir_J_per_m2": 1.46, "values_are": "means over the cells", "cells_without_a_result": 0, "barrier_standard_error_eV": 0.2, "barrier_standard_error_is": "from the difference between a cell's two interfaces", "chemical_potentials_against_the_elements_eV": {"Zn": -0.85, "Se": -0.85, "Pd": -1.44, "Co": -1.44, "O": -0.72}, "cells": [{"contact_face": "(0001)", "contact_strains_percent": [2.4, 0.3], "area_angstrom2": 113.5, "formula": "Co48O98Pd32Se58Zn64", "electron_barrier_eV": 1.42, "hole_barrier_eV": 0.87, "interface_energy_J_per_m2": -0.65, "rough_electron_barriers_at_the_semiconductors_upper_and_lower_faces_from_the_field_in_its_middle_eV": [1.04, 1.8], "depth_of_the_deepest_atom_whose_bonding_differs_from_the_bulks_angstrom": 3.9, "k_mesh": [6, 2, 1], "largest_force_eV_per_angstrom": 0.056, "relaxation_settled": true, "thickest_mixed_layer_angstrom": 1.3, "contact_atoms": 178, "contact_atoms_over_3.6_angstrom_from_the_semiconductors": 118, "structure_from_the_learned_potential": {"lattice_angstrom": [[0.0, 5.667, 0.0], [-20.036, 0.0, 0.0], [1.452, 1.663, 40.786]], "species": ["O", "O", "O", "O", "O", "O", "O", "O", "O", "O", "O", "O", "O", "O", "O", "O", "Co", "Co", "Co", "Co", "Co", "Co", "Co", "Co", "Co", "Co", "Co", "Co", "Co", "Co", "Co", "Co", "O", "O", "O", "O", "O", "O", "O", "O", "O", "O", "O", "O", "O", "O", "O", "O", "Zn", "Zn", "Zn", "Se", "Zn", "Zn", "Se", "O", "Se", "Se", "Se", "Zn", "Se", "Zn", "Se", "Zn", "Zn", "Zn", "Zn", "Zn", "Zn", "Se", "Se", "Zn", "Se", "Se", "Se", "Se", "Se", "Se", "Se", "Se", "Zn", "Zn", "Zn", "Zn", "Zn", "Se", "Se", "Se", "Se", "Se", "Zn", "Zn", "Zn", "Zn", "Zn", "Se", "Se", "Se", "Se", "Se", "Zn", "Zn", "Zn", "Zn", "Zn", "Se", "Se", "Se", "Se", "Se", "Zn", "Zn", "Zn", "Zn", "Zn", "Se", "Se", "Se", "Se", "Se", "Zn", "Zn", "Zn", "Zn", "Zn", "Se", "Se", "Se", "Se", "Se", "Zn", "Zn", "Zn", "Zn", "Zn", "Se", "Se", "Se", "Se", "Se", "Zn", "Zn", "Zn", "Zn", "Zn", "Se", "Se", "Se", "Se", "Se", "Zn", "Zn", "Zn", "Zn", "Zn", "Zn", "Zn", "Zn", "Zn", "Se", "Se", "Zn", "Se", "Se", "Se", "Se", "O", "Zn", "Zn", "Zn", "Zn", "Zn", "O", "O", "O", "O", "O", "O", "O", "O", "O", "O", "O", "O", "O", "O", "O", "O", "Co", "Co", "Co", "Co", "Co", "Co", "Co", "Co", "Co", "Co", "Co", "Co", "Co", "Co", "Co", "Co", "O", "O", "O", "O", "O", "O", "O", "O", "O", "O", "O", "O", "O", "O", "O", "O", "Pd", "Pd", "Pd", "Pd", "Pd", "Pd", "Pd", "Pd", "Pd", "Pd", "Pd", "Pd", "Pd", "Pd", "Pd", "Pd", "O", "O", "O", "O", "O", "O", "O", "O", "O", "O", "O", "O", "O", "O", "O", "O", "Co", "Co", "Co", "Co", "Co", "Co", "Co", "Co", "Co", "Co", "Co", "Co", "Co", "Co", "Co", "Co", "O", "O", "O", "O", "O", "O", "O", "O", "O", "O", "O", "O", "O", "O", "O", "O", "Pd", "Pd", "Pd", "Pd", "Pd", "Pd", "Pd", "Pd", "Pd", "Pd", "Pd", "Pd", "Pd", "Pd", "Pd", "Pd"], "cartesian_positions_angstrom": [[-10.249, 2.975, -15.3], [-5.231, 2.981, -15.332], [-12.755, 4.391, -15.267], [-12.749, 1.559, -15.263], [-2.729, 1.555, -15.337], [-2.707, 4.404, -15.331], [-0.212, 2.964, -15.318], [-15.257, 5.777, -15.271], [-7.738, 1.541, -15.292], [-10.231, 5.816, -15.266], [-15.249, 2.995, -15.269], [-7.73, 4.42, -15.294], [-5.21, 5.806, -15.313], [-0.207, 5.782, -15.309], [-17.79, 1.53, -15.286], [-17.758, 4.362, -15.252], [-8.589, 2.979, -14.404], [-16.062, 1.548, -14.386], [-1.062, 1.544, -14.417], [-3.574, 2.951, -14.42], [-1.08, 4.379, -14.397], [-11.11, 4.399, -14.343], [-6.1, 4.413, -14.382], [-6.058, 1.543, -14.374], [-11.104, 1.56, -14.328], [-3.554, 0.179, -14.374], [-18.598, 2.933, -14.34], [-13.588, 5.805, -14.302], [-18.589, 5.789, -14.334], [-13.588, 2.98, -14.293], [-8.567, 5.819, -14.311], [-16.059, 4.389, -14.293], [-14.449, 1.556, -13.437], [-11.924, 5.812, -13.429], [-1.926, 2.956, -13.465], [-4.395, 1.574, -13.464], [-14.423, 4.395, -13.405], [-11.898, 2.98, -13.408], [-6.886, 2.967, -13.446], [-6.888, 5.812, -13.437], [-9.466, 4.347, -13.423], [-9.421, 1.627, -13.393], [-4.387, 4.408, -13.426], [-1.865, 5.817, -13.408], [-16.945, 2.921, -13.37], [-16.945, 0.192, -13.352], [-19.475, 4.325, -13.366], [-19.484, 1.497, -13.333], [-17.179, 1.652, -11.964], [-9.584, 3.032, -11.892], [-0.624, 0.717, -11.85], [-4.298, 4.182, -11.574], [-1.998, 3.259, -11.555], [-6.618, 3.067, -11.535], [-19.723, 4.233, -11.435], [-8.178, 3.954, -10.998], [-14.064, 1.574, -10.208], [-10.093, 1.433, -10.074], [-1.97, 1.455, -9.978], [-4.1, 0.345, -9.984], [-6.229, 1.381, -9.896], [-8.2, 5.544, -10.037], [-18.02, 1.255, -9.871], [-12.163, 0.327, -9.673], [-15.883, 0.315, -9.436], [-13.978, 2.77, -8.082], [-9.971, 2.801, -8.041], [-18.111, 2.897, -8.037], [-6.066, 2.877, -7.969], [-4.015, 4.28, -8.11], [-20.023, 4.359, -8.178], [-1.901, 2.961, -7.919], [-12.01, 4.237, -8.036], [-15.987, 4.162, -7.931], [-8.05, 4.26, -7.913], [-14.025, 1.417, -6.011], [-10.018, 1.417, -6.011], [-6.011, 1.417, -6.011], [-2.004, 1.417, -6.011], [-18.033, 1.417, -6.011], [-12.022, 0.0, -6.011], [-8.014, 0.0, -6.011], [-4.007, 0.0, -6.011], [0.0, 0.0, -6.011], [-16.029, 0.0, -6.011], [-12.022, 4.25, -4.007], [-8.014, 4.25, -4.007], [-4.007, 4.25, -4.007], [0.0, 4.25, -4.007], [-16.029, 4.25, -4.007], [-10.018, 2.834, -4.007], [-6.011, 2.834, -4.007], [-2.004, 2.834, -4.007], [-18.033, 2.834, -4.007], [-14.025, 2.834, -4.007], [-10.018, 1.417, -2.004], [-6.011, 1.417, -2.004], [-2.004, 1.417, -2.004], [-18.033, 1.417, -2.004], [-14.025, 1.417, -2.004], [-8.014, 0.0, -2.004], [-4.007, 0.0, -2.004], [0.0, 0.0, -2.004], [-16.029, 0.0, -2.004], [-12.022, 0.0, -2.004], [-8.014, 4.25, 0.0], [-4.007, 4.25, 0.0], [0.0, 4.25, 0.0], [-16.029, 4.25, 0.0], [-12.022, 4.25, 0.0], [-6.011, 2.834, 0.0], [-2.004, 2.834, 0.0], [-18.033, 2.834, 0.0], [-14.025, 2.834, 0.0], [-10.018, 2.834, 0.0], [-6.011, 1.417, 2.004], [-2.004, 1.417, 2.004], [-18.033, 1.417, 2.004], [-14.025, 1.417, 2.004], [-10.018, 1.417, 2.004], [-4.007, 0.0, 2.004], [0.0, 0.0, 2.004], [-16.029, 0.0, 2.004], [-12.022, 0.0, 2.004], [-8.014, 0.0, 2.004], [-4.007, 4.25, 4.007], [0.0, 4.25, 4.007], [-16.029, 4.25, 4.007], [-12.022, 4.25, 4.007], [-8.014, 4.25, 4.007], [-2.004, 2.834, 4.007], [-18.033, 2.834, 4.007], [-14.025, 2.834, 4.007], [-10.018, 2.834, 4.007], [-6.011, 2.834, 4.007], [-2.004, 1.417, 6.011], [-18.033, 1.417, 6.011], [-14.025, 1.417, 6.011], [-10.018, 1.417, 6.011], [-6.011, 1.417, 6.011], [0.0, 0.0, 6.011], [-16.029, 0.0, 6.011], [-12.022, 0.0, 6.011], [-8.014, 0.0, 6.011], [-4.007, 0.0, 6.011], [-7.997, 4.321, 7.928], [-12.021, 4.171, 7.977], [-3.941, 4.177, 7.997], [-0.006, 4.244, 7.992], [-16.096, 4.197, 8.071], [-14.063, 2.858, 8.012], [-6.023, 2.845, 8.041], [-9.91, 2.816, 8.041], [-18.165, 2.726, 8.101], [-1.911, 2.725, 8.116], [-11.901, 0.246, 9.556], [-4.005, 0.255, 9.612], [-16.116, 0.265, 9.723], [-7.985, 0.3, 9.885], [-14.006, 1.365, 10.115], [-5.902, 1.529, 10.109], [-0.142, 5.389, 10.201], [-10.073, 1.55, 10.135], [-18.157, 1.342, 10.189], [-1.975, 1.356, 10.201], [-7.934, 3.988, 11.131], [-0.153, 3.781, 11.184], [-18.692, 2.997, 11.98], [-1.544, 2.929, 12.192], [-6.127, 3.128, 12.338], [-9.657, 3.187, 12.451], [-13.809, 1.856, 12.436], [-2.858, 3.209, 13.658], [-10.42, 4.565, 13.737], [-12.989, 0.439, 13.72], [-10.39, 1.864, 13.74], [-17.955, 3.225, 13.685], [-0.436, 1.856, 13.68], [-12.981, 3.165, 13.73], [-5.453, 4.564, 13.724], [-5.464, 1.846, 13.724], [-15.381, 1.816, 13.722], [-15.448, 4.638, 13.726], [-2.92, 0.388, 13.709], [-17.96, 0.4, 13.735], [-7.954, 0.376, 13.827], [-0.43, 4.638, 13.779], [-7.933, 3.169, 13.879], [-11.294, 0.379, 14.654], [-3.749, 4.644, 14.619], [-3.743, 1.791, 14.625], [-13.823, 4.643, 14.652], [-16.296, 0.377, 14.636], [-6.29, 0.368, 14.668], [-16.268, 3.238, 14.642], [-1.275, 0.396, 14.636], [-18.801, 4.667, 14.659], [-18.78, 1.802, 14.665], [-11.292, 3.209, 14.729], [-8.775, 4.634, 14.753], [-8.766, 1.763, 14.779], [-1.24, 3.244, 14.729], [-6.252, 3.206, 14.813], [-13.79, 1.796, 14.816], [-4.589, 0.38, 15.565], [-12.145, 4.651, 15.606], [-17.126, 4.641, 15.584], [-17.125, 1.81, 15.591], [-9.667, 0.356, 15.654], [-19.633, 0.407, 15.596], [-4.553, 3.218, 15.614], [-2.115, 1.802, 15.595], [-2.114, 4.67, 15.598], [-14.651, 3.251, 15.639], [-12.101, 1.776, 15.66], [-14.647, 0.359, 15.642], [-7.099, 4.653, 15.679], [-19.614, 3.232, 15.626], [-9.645, 3.211, 15.693], [-7.091, 1.752, 15.69], [-4.597, 0.38, 17.579], [-4.582, 3.216, 17.603], [-2.105, 4.651, 17.588], [-19.627, 0.393, 17.587], [-2.11, 1.799, 17.585], [-19.622, 3.225, 17.601], [-17.123, 4.637, 17.588], [-14.632, 0.369, 17.631], [-17.124, 1.803, 17.59], [-14.638, 3.23, 17.631], [-12.132, 4.639, 17.618], [-9.642, 0.368, 17.647], [-12.108, 1.786, 17.649], [-9.631, 3.211, 17.666], [-7.109, 4.64, 17.654], [-7.104, 1.776, 17.661], [-4.61, 0.383, 19.594], [-4.609, 3.216, 19.606], [-2.098, 4.634, 19.588], [-19.625, 0.384, 19.59], [-2.097, 1.801, 19.588], [-19.626, 3.217, 19.597], [-17.121, 4.633, 19.601], [-14.621, 0.382, 19.632], [-17.119, 1.798, 19.602], [-14.62, 3.213, 19.63], [-12.122, 4.63, 19.632], [-9.618, 0.382, 19.648], [-12.119, 1.798, 19.647], [-9.617, 3.212, 19.658], [-7.118, 4.63, 19.644], [-7.116, 1.799, 19.649], [-5.446, 1.799, 20.557], [-5.446, 4.633, 20.555], [-2.942, 0.384, 20.531], [-0.436, 1.799, 20.531], [-2.942, 3.217, 20.533], [-0.436, 4.634, 20.531], [-17.968, 0.382, 20.543], [-15.468, 1.797, 20.568], [-17.968, 3.215, 20.542], [-15.468, 4.631, 20.567], [-12.965, 0.38, 20.581], [-10.461, 1.797, 20.594], [-12.965, 3.214, 20.581], [-10.463, 4.631, 20.587], [-7.956, 0.382, 20.586], [-7.955, 3.215, 20.588], [-6.28, 3.219, 21.509], [-6.281, 0.383, 21.508], [-3.776, 1.801, 21.481], [-1.278, 3.219, 21.468], [-3.778, 4.636, 21.476], [-1.279, 0.384, 21.47], [-18.814, 1.8, 21.481], [-16.315, 3.215, 21.503], [-18.814, 4.634, 21.479], [-16.315, 0.381, 21.511], [-13.81, 1.8, 21.521], [-11.306, 3.217, 21.532], [-13.811, 4.631, 21.521], [-11.306, 0.381, 21.53], [-8.796, 1.799, 21.533], [-8.798, 4.634, 21.523], [-3.777, 4.638, 23.472], [-3.767, 1.801, 23.479], [-1.283, 3.216, 23.457], [-18.805, 4.628, 23.474], [-1.262, 0.389, 23.465], [-18.803, 1.788, 23.477], [-16.332, 3.202, 23.501], [-13.809, 4.641, 23.523], [-16.313, 0.368, 23.521], [-13.814, 1.785, 23.522], [-11.302, 3.218, 23.538], [-8.794, 4.635, 23.515], [-11.302, 0.383, 23.535], [-8.786, 1.804, 23.537], [-6.286, 3.21, 23.507], [-6.275, 0.397, 23.502]]}, "structure_relaxed_in_r2scan": {"lattice_angstrom": [[0.0, 5.667, 0.0], [-20.036, 0.0, 0.0], [1.45, 1.658, 40.818]], "species": ["O", "O", "O", "O", "O", "O", "O", "O", "O", "O", "O", "O", "O", "O", "O", "O", "Co", "Co", "Co", "Co", "Co", "Co", "Co", "Co", "Co", "Co", "Co", "Co", "Co", "Co", "Co", "Co", "O", "O", "O", "O", "O", "O", "O", "O", "O", "O", "O", "O", "O", "O", "O", "O", "Zn", "Zn", "Zn", "Se", "Zn", "Zn", "Se", "O", "Se", "Se", "Se", "Zn", "Se", "Zn", "Se", "Zn", "Zn", "Zn", "Zn", "Zn", "Zn", "Se", "Se", "Zn", "Se", "Se", "Se", "Se", "Se", "Se", "Se", "Se", "Zn", "Zn", "Zn", "Zn", "Zn", "Se", "Se", "Se", "Se", "Se", "Zn", "Zn", "Zn", "Zn", "Zn", "Se", "Se", "Se", "Se", "Se", "Zn", "Zn", "Zn", "Zn", "Zn", "Se", "Se", "Se", "Se", "Se", "Zn", "Zn", "Zn", "Zn", "Zn", "Se", "Se", "Se", "Se", "Se", "Zn", "Zn", "Zn", "Zn", "Zn", "Se", "Se", "Se", "Se", "Se", "Zn", "Zn", "Zn", "Zn", "Zn", "Se", "Se", "Se", "Se", "Se", "Zn", "Zn", "Zn", "Zn", "Zn", "Se", "Se", "Se", "Se", "Se", "Zn", "Zn", "Zn", "Zn", "Zn", "Zn", "Zn", "Zn", "Zn", "Se", "Se", "Zn", "Se", "Se", "Se", "Se", "O", "Zn", "Zn", "Zn", "Zn", "Zn", "O", "O", "O", "O", "O", "O", "O", "O", "O", "O", "O", "O", "O", "O", "O", "O", "Co", "Co", "Co", "Co", "Co", "Co", "Co", "Co", "Co", "Co", "Co", "Co", "Co", "Co", "Co", "Co", "O", "O", "O", "O", "O", "O", "O", "O", "O", "O", "O", "O", "O", "O", "O", "O", "Pd", "Pd", "Pd", "Pd", "Pd", "Pd", "Pd", "Pd", "Pd", "Pd", "Pd", "Pd", "Pd", "Pd", "Pd", "Pd", "O", "O", "O", "O", "O", "O", "O", "O", "O", "O", "O", "O", "O", "O", "O", "O", "Co", "Co", "Co", "Co", "Co", "Co", "Co", "Co", "Co", "Co", "Co", "Co", "Co", "Co", "Co", "Co", "O", "O", "O", "O", "O", "O", "O", "O", "O", "O", "O", "O", "O", "O", "O", "O", "Pd", "Pd", "Pd", "Pd", "Pd", "Pd", "Pd", "Pd", "Pd", "Pd", "Pd", "Pd", "Pd", "Pd", "Pd", "Pd"], "cartesian_positions_angstrom": [[-10.254, 2.98, -15.321], [-5.227, 2.988, -15.344], [-12.766, 4.396, -15.293], [-12.758, 1.565, -15.288], [-2.728, 1.559, -15.359], [-2.712, 4.41, -15.342], [-0.214, 2.967, -15.329], [-15.264, 5.785, -15.292], [-7.743, 1.547, -15.314], [-10.238, 5.825, -15.285], [-15.258, 2.996, -15.29], [-7.738, 4.422, -15.319], [-5.209, 5.811, -15.331], [-0.206, 5.788, -15.323], [-17.791, 1.537, -15.304], [-17.762, 4.37, -15.264], [-8.594, 2.984, -14.422], [-16.071, 1.552, -14.398], [-1.064, 1.547, -14.426], [-3.576, 2.955, -14.428], [-1.08, 4.386, -14.407], [-11.113, 4.404, -14.369], [-6.102, 4.419, -14.397], [-6.059, 1.547, -14.394], [-11.109, 1.568, -14.349], [-3.556, 0.186, -14.387], [-18.603, 2.939, -14.35], [-13.591, 5.81, -14.323], [-18.591, 5.799, -14.34], [-13.593, 2.984, -14.317], [-8.568, 5.823, -14.331], [-16.064, 4.394, -14.304], [-14.453, 1.56, -13.445], [-11.937, 5.816, -13.443], [-1.921, 2.963, -13.467], [-4.397, 1.576, -13.462], [-14.423, 4.398, -13.413], [-11.913, 2.987, -13.419], [-6.897, 2.972, -13.456], [-6.892, 5.816, -13.436], [-9.476, 4.35, -13.43], [-9.43, 1.633, -13.396], [-4.39, 4.408, -13.435], [-1.862, 5.82, -13.412], [-16.95, 2.92, -13.372], [-16.949, 0.202, -13.352], [-19.475, 4.336, -13.384], [-19.493, 1.503, -13.342], [-17.146, 1.657, -11.941], [-9.578, 3.022, -11.893], [-0.625, 0.713, -11.827], [-4.302, 4.18, -11.57], [-2.006, 3.272, -11.544], [-6.613, 3.095, -11.538], [-19.702, 4.228, -11.448], [-8.186, 3.962, -11.006], [-14.07, 1.563, -10.215], [-10.096, 1.431, -10.059], [-1.966, 1.465, -9.958], [-4.099, 0.364, -9.972], [-6.233, 1.388, -9.896], [-8.196, 5.538, -10.019], [-18.027, 1.249, -9.858], [-12.161, 0.318, -9.667], [-15.887, 0.309, -9.415], [-13.982, 2.762, -8.087], [-9.974, 2.8, -8.037], [-18.114, 2.897, -8.031], [-6.058, 2.875, -7.972], [-4.011, 4.28, -8.101], [-20.015, 4.366, -8.164], [-1.895, 2.971, -7.91], [-12.016, 4.232, -8.028], [-15.99, 4.156, -7.92], [-8.049, 4.25, -7.901], [-14.025, 1.417, -6.011], [-10.018, 1.417, -6.011], [-6.011, 1.417, -6.011], [-2.004, 1.417, -6.011], [-18.033, 1.417, -6.011], [-12.022, 0.0, -6.011], [-8.014, 0.0, -6.011], [-4.007, 0.0, -6.011], [0.0, 0.0, -6.011], [-16.029, 0.0, -6.011], [-12.022, 4.25, -4.007], [-8.014, 4.25, -4.007], [-4.007, 4.25, -4.007], [0.0, 4.25, -4.007], [-16.029, 4.25, -4.007], [-10.018, 2.834, -4.007], [-6.011, 2.834, -4.007], [-2.004, 2.834, -4.007], [-18.033, 2.834, -4.007], [-14.025, 2.834, -4.007], [-10.018, 1.417, -2.004], [-6.011, 1.417, -2.004], [-2.004, 1.417, -2.004], [-18.033, 1.417, -2.004], [-14.025, 1.417, -2.004], [-8.014, 0.0, -2.004], [-4.007, 0.0, -2.004], [0.0, 0.0, -2.004], [-16.029, 0.0, -2.004], [-12.022, 0.0, -2.004], [-8.014, 4.25, 0.0], [-4.007, 4.25, 0.0], [0.0, 4.25, 0.0], [-16.029, 4.25, 0.0], [-12.022, 4.25, 0.0], [-6.011, 2.834, 0.0], [-2.004, 2.834, 0.0], [-18.033, 2.834, 0.0], [-14.025, 2.834, 0.0], [-10.018, 2.834, 0.0], [-6.011, 1.417, 2.004], [-2.004, 1.417, 2.004], [-18.033, 1.417, 2.004], [-14.025, 1.417, 2.004], [-10.018, 1.417, 2.004], [-4.007, 0.0, 2.004], [0.0, 0.0, 2.004], [-16.029, 0.0, 2.004], [-12.022, 0.0, 2.004], [-8.014, 0.0, 2.004], [-4.007, 4.25, 4.007], [0.0, 4.25, 4.007], [-16.029, 4.25, 4.007], [-12.022, 4.25, 4.007], [-8.014, 4.25, 4.007], [-2.004, 2.834, 4.007], [-18.033, 2.834, 4.007], [-14.025, 2.834, 4.007], [-10.018, 2.834, 4.007], [-6.011, 2.834, 4.007], [-2.004, 1.417, 6.011], [-18.033, 1.417, 6.011], [-14.025, 1.417, 6.011], [-10.018, 1.417, 6.011], [-6.011, 1.417, 6.011], [0.0, 0.0, 6.011], [-16.029, 0.0, 6.011], [-12.022, 0.0, 6.011], [-8.014, 0.0, 6.011], [-4.007, 0.0, 6.011], [-7.997, 4.319, 7.933], [-12.016, 4.181, 7.977], [-3.944, 4.179, 7.994], [-0.004, 4.244, 7.985], [-16.102, 4.198, 8.061], [-14.066, 2.873, 8.004], [-6.025, 2.853, 8.03], [-9.909, 2.819, 8.035], [-18.174, 2.716, 8.104], [-1.907, 2.726, 8.109], [-11.922, 0.267, 9.549], [-3.989, 0.26, 9.604], [-16.111, 0.26, 9.724], [-7.986, 0.317, 9.886], [-14.013, 1.385, 10.092], [-5.898, 1.542, 10.097], [-0.13, 5.385, 10.2], [-10.074, 1.568, 10.134], [-18.153, 1.344, 10.183], [-1.969, 1.36, 10.181], [-7.924, 4.017, 11.147], [-0.158, 3.776, 11.175], [-18.72, 2.983, 11.996], [-1.56, 2.932, 12.179], [-6.084, 3.105, 12.309], [-9.665, 3.161, 12.44], [-13.824, 1.848, 12.423], [-2.85, 3.209, 13.644], [-10.415, 4.552, 13.73], [-12.988, 0.441, 13.706], [-10.39, 1.849, 13.738], [-17.952, 3.232, 13.683], [-0.43, 1.861, 13.665], [-12.976, 3.155, 13.717], [-5.456, 4.548, 13.705], [-5.467, 1.841, 13.705], [-15.372, 1.811, 13.712], [-15.445, 4.636, 13.708], [-2.912, 0.386, 13.69], [-17.956, 0.399, 13.717], [-7.958, 0.366, 13.823], [-0.425, 4.64, 13.767], [-7.938, 3.162, 13.875], [-11.295, 0.37, 14.652], [-3.744, 4.646, 14.621], [-3.738, 1.786, 14.628], [-13.823, 4.639, 14.655], [-16.292, 0.371, 14.643], [-6.293, 0.357, 14.664], [-16.261, 3.239, 14.647], [-1.275, 0.394, 14.64], [-18.797, 4.673, 14.664], [-18.776, 1.8, 14.667], [-11.287, 3.201, 14.731], [-8.772, 4.624, 14.757], [-8.766, 1.755, 14.784], [-1.235, 3.245, 14.727], [-6.254, 3.197, 14.801], [-13.786, 1.793, 14.811], [-4.591, 0.376, 15.572], [-12.142, 4.642, 15.609], [-17.124, 4.639, 15.595], [-17.123, 1.806, 15.595], [-9.67, 0.347, 15.656], [-19.63, 0.41, 15.602], [-4.556, 3.214, 15.614], [-2.111, 1.802, 15.6], [-2.107, 4.664, 15.606], [-14.644, 3.244, 15.649], [-12.102, 1.769, 15.663], [-14.641, 0.357, 15.649], [-7.096, 4.64, 15.682], [-19.615, 3.232, 15.625], [-9.645, 3.204, 15.693], [-7.085, 1.745, 15.691], [-4.597, 0.378, 17.582], [-4.579, 3.215, 17.604], [-2.106, 4.652, 17.594], [-19.624, 0.394, 17.592], [-2.109, 1.798, 17.589], [-19.62, 3.226, 17.603], [-17.122, 4.639, 17.596], [-14.633, 0.368, 17.634], [-17.124, 1.801, 17.594], [-14.638, 3.231, 17.634], [-12.132, 4.638, 17.619], [-9.647, 0.366, 17.648], [-12.105, 1.784, 17.65], [-9.633, 3.209, 17.666], [-7.108, 4.638, 17.656], [-7.099, 1.771, 17.66], [-4.608, 0.383, 19.598], [-4.606, 3.216, 19.61], [-2.097, 4.634, 19.595], [-19.624, 0.384, 19.598], [-2.096, 1.801, 19.595], [-19.624, 3.217, 19.604], [-17.122, 4.634, 19.61], [-14.624, 0.383, 19.637], [-17.12, 1.798, 19.611], [-14.624, 3.214, 19.636], [-12.125, 4.63, 19.635], [-9.62, 0.382, 19.65], [-12.121, 1.798, 19.649], [-9.617, 3.212, 19.66], [-7.116, 4.63, 19.647], [-7.114, 1.8, 19.651], [-5.443, 1.8, 20.563], [-5.443, 4.633, 20.561], [-2.939, 0.384, 20.54], [-0.433, 1.8, 20.541], [-2.939, 3.218, 20.541], [-0.434, 4.634, 20.54], [-17.967, 0.383, 20.554], [-15.468, 1.798, 20.577], [-17.967, 3.216, 20.552], [-15.468, 4.632, 20.576], [-12.966, 0.38, 20.586], [-10.461, 1.798, 20.597], [-12.966, 3.215, 20.586], [-10.463, 4.632, 20.59], [-7.954, 0.382, 20.589], [-7.953, 3.215, 20.592], [-6.277, 3.217, 21.516], [-6.279, 0.382, 21.513], [-3.774, 1.8, 21.49], [-1.277, 3.218, 21.478], [-3.776, 4.636, 21.486], [-1.276, 0.383, 21.481], [-18.812, 1.799, 21.494], [-16.315, 3.215, 21.513], [-18.813, 4.633, 21.492], [-16.314, 0.38, 21.523], [-13.81, 1.799, 21.531], [-11.307, 3.216, 21.536], [-13.812, 4.63, 21.53], [-11.307, 0.38, 21.534], [-8.795, 1.797, 21.538], [-8.798, 4.634, 21.527], [-3.772, 4.64, 23.489], [-3.763, 1.802, 23.492], [-1.281, 3.217, 23.47], [-18.805, 4.629, 23.491], [-1.257, 0.391, 23.483], [-18.802, 1.79, 23.494], [-16.339, 3.203, 23.514], [-13.815, 4.643, 23.534], [-16.317, 0.37, 23.537], [-13.819, 1.787, 23.533], [-11.308, 3.219, 23.542], [-8.8, 4.636, 23.521], [-11.309, 0.385, 23.538], [-8.791, 1.806, 23.545], [-6.287, 3.21, 23.518], [-6.273, 0.399, 23.511]]}}, {"contact_face": "(0001)", "contact_strains_percent": [2.7, -5.9], "area_angstrom2": 113.5, "formula": "Co51O104Pd34Se63Zn68", "electron_barrier_eV": 1.72, "hole_barrier_eV": 0.57, "interface_energy_J_per_m2": -0.84, "rough_electron_barriers_at_the_semiconductors_upper_and_lower_faces_from_the_field_in_its_middle_eV": [1.6, 1.84], "depth_of_the_deepest_atom_whose_bonding_differs_from_the_bulks_angstrom": 3.8, "k_mesh": [4, 2, 1], "largest_force_eV_per_angstrom": 0.039, "relaxation_settled": true, "thickest_mixed_layer_angstrom": 1.2, "contact_atoms": 189, "contact_atoms_over_3.6_angstrom_from_the_semiconductors": 126, "structure_from_the_learned_potential": {"lattice_angstrom": [[-8.015, 5.667, 0.0], [-4.007, -11.334, 0.0], [4.739, -0.948, 42.605]], "species": ["O", "O", "O", "O", "O", "O", "O", "O", "O", "O", "O", "O", "O", "O", "O", "O", "O", "Co", "Co", "Co", "Co", "Co", "Co", "Co", "Co", "Co", "Co", "Co", "Co", "Co", "Co", "Co", "Co", "Co", "O", "O", "O", "O", "O", "O", "O", "O", "O", "O", "O", "O", "O", "O", "O", "O", "O", "Zn", "Zn", "Zn", "Zn", "Zn", "Zn", "Zn", "Zn", "O", "Se", "Se", "Se", "Se", "Se", "Se", "Se", "Zn", "Se", "Se", "Zn", "Se", "Se", "Se", "Zn", "Zn", "Zn", "Zn", "Zn", "Zn", "Zn", "Zn", "Zn", "Se", "Se", "Se", "Se", "Se", "Se", "Se", "Se", "Se", "Se", "Zn", "Zn", "Zn", "Zn", "Zn", "Se", "Se", "Se", "Se", "Se", "Zn", "Zn", "Zn", "Zn", "Zn", "Se", "Se", "Se", "Se", "Se", "Zn", "Zn", "Zn", "Zn", "Zn", "Se", "Se", "Se", "Se", "Se", "Zn", "Zn", "Zn", "Zn", "Zn", "Se", "Se", "Se", "Se", "Se", "Zn", "Zn", "Zn", "Zn", "Zn", "Se", "Se", "Se", "Se", "Se", "Zn", "Zn", "Zn", "Zn", "Zn", "Se", "Se", "Se", "Se", "Se", "Zn", "Zn", "Zn", "Zn", "Zn", "Se", "Se", "Se", "Se", "Zn", "Zn", "Zn", "Se", "Zn", "Zn", "Zn", "Zn", "Zn", "Zn", "Se", "Se", "Se", "Se", "Zn", "Se", "O", "Se", "Zn", "Zn", "Zn", "Zn", "O", "O", "O", "O", "O", "O", "O", "O", "O", "O", "O", "O", "O", "O", "O", "O", "O", "Co", "Co", "Co", "Co", "Co", "Co", "Co", "Co", "Co", "Co", "Co", "Co", "Co", "Co", "Co", "Co", "Co", "O", "O", "O", "O", "O", "O", "O", "O", "O", "O", "O", "O", "O", "O", "O", "O", "O", "Pd", "Pd", "Pd", "Pd", "Pd", "Pd", "Pd", "Pd", "Pd", "Pd", "Pd", "Pd", "Pd", "Pd", "Pd", "Pd", "Pd", "O", "O", "O", "O", "O", "O", "O", "O", "O", "O", "O", "O", "O", "O", "O", "O", "O", "Co", "Co", "Co", "Co", "Co", "Co", "Co", "Co", "Co", "Co", "Co", "Co", "Co", "Co", "Co", "Co", "Co", "O", "O", "O", "O", "O", "O", "O", "O", "O", "O", "O", "O", "O", "O", "O", "O", "O", "Pd", "Pd", "Pd", "Pd", "Pd", "Pd", "Pd", "Pd", "Pd", "Pd", "Pd", "Pd", "Pd", "Pd", "Pd", "Pd", "Pd"], "cartesian_positions_angstrom": [[-5.61, -5.933, -17.204], [-8.678, 0.416, -17.18], [-3.226, -4.226, -17.175], [-3.733, 1.104, -17.168], [-5.859, -3.22, -17.18], [-6.301, 2.115, -17.155], [-3.001, -6.918, -17.16], [-5.376, -8.583, -17.165], [-10.794, -3.917, -17.156], [-8.2, -4.906, -17.156], [-1.116, 0.088, -17.155], [-3.503, -1.595, -17.152], [-7.998, -7.576, -17.141], [-6.096, -0.56, -17.137], [-8.954, 3.126, -17.141], [-8.438, -2.231, -17.138], [-6.59, 4.747, -17.113], [-7.934, 1.86, -16.259], [-4.862, -4.494, -16.265], [-2.748, -0.146, -16.228], [-2.276, -5.479, -16.197], [-7.222, -6.16, -16.193], [-4.611, -7.156, -16.194], [-4.387, -9.806, -16.18], [-7.007, -8.818, -16.173], [-7.446, -3.472, -16.176], [-5.111, -1.817, -16.17], [-7.697, -0.796, -16.158], [-10.062, -2.504, -16.166], [-9.805, -5.16, -16.168], [-5.33, 0.883, -16.157], [-2.526, -2.819, -16.137], [-8.192, 4.514, -16.125], [-5.571, 3.521, -16.117], [-3.894, -5.707, -15.266], [-6.452, -4.749, -15.258], [-6.969, 0.662, -15.215], [-2.002, 1.279, -15.226], [-4.338, -0.384, -15.214], [-4.59, 2.285, -15.202], [-3.653, -8.389, -15.206], [-8.815, -6.349, -15.185], [-6.223, -7.396, -15.194], [-6.706, -2.015, -15.182], [-9.375, -1.072, -15.172], [-9.503, 1.62, -15.177], [-9.04, -3.762, -15.17], [-11.435, -5.383, -15.166], [-7.239, 3.223, -15.157], [-4.182, -3.111, -15.169], [-1.848, -1.37, -15.132], [-7.992, 1.844, -13.739], [-3.114, -0.726, -13.656], [-5.07, -4.27, -13.603], [-10.121, -0.912, -13.382], [-8.256, -4.624, -13.458], [-5.96, -7.55, -13.28], [-11.677, -5.266, -13.264], [-6.534, -1.823, -13.144], [-6.726, -3.682, -12.869], [-1.946, 1.361, -12.809], [-8.077, -0.171, -12.343], [-4.189, -6.162, -12.339], [-10.194, -3.618, -12.212], [-7.956, -6.761, -12.108], [-7.978, 3.973, -12.093], [-4.304, -1.776, -11.99], [-5.786, 3.221, -11.585], [-1.994, 1.184, -10.279], [-2.062, -4.011, -10.049], [-4.052, -0.242, -10.167], [-5.884, 1.437, -9.984], [-6.063, -4.034, -9.966], [-10.074, -4.481, -9.975], [-8.117, 5.324, -10.022], [-8.13, 0.308, -9.927], [-4.059, -5.336, -9.961], [-7.77, -5.634, -9.964], [-5.968, -8.47, -8.023], [-2.077, -2.86, -8.001], [-10.025, -2.765, -8.031], [-5.957, 2.813, -7.99], [-6.029, -2.805, -7.972], [-4.01, -7.057, -8.117], [-8.033, -1.348, -8.075], [-7.986, -7.102, -8.014], [-4.023, -1.374, -7.982], [-8.006, 4.175, -7.93], [-6.011, -4.25, -6.011], [-6.011, 1.417, -6.011], [-2.004, -4.25, -6.011], [-6.011, -9.918, -6.011], [-10.018, -4.25, -6.011], [-4.007, 0.0, -6.011], [-8.014, -5.667, -6.011], [0.0, 0.0, -6.011], [-4.007, -5.667, -6.011], [-8.014, 0.0, -6.011], [-4.007, -1.417, -4.007], [-8.014, -7.084, -4.007], [-8.014, 4.25, -4.007], [-4.007, -7.084, -4.007], [-8.014, -1.417, -4.007], [-6.011, -8.501, -4.007], [-6.011, -2.834, -4.007], [-10.018, -2.834, -4.007], [-2.004, -2.834, -4.007], [-6.011, 2.834, -4.007], [-6.011, -9.918, -2.004], [-6.011, -4.25, -2.004], [-10.018, -4.25, -2.004], [-2.004, -4.25, -2.004], [-6.011, 1.417, -2.004], [-4.007, -5.667, -2.004], [-4.007, 0.0, -2.004], [-8.014, 0.0, -2.004], [-4.007, -11.334, -2.004], [-8.014, -5.667, -2.004], [-4.007, -7.084, 0.0], [-4.007, -1.417, 0.0], [-8.014, -1.417, 0.0], [-8.014, 4.25, 0.0], [-8.014, -7.084, 0.0], [-2.004, -2.834, 0.0], [-6.011, -8.501, 0.0], [-6.011, 2.834, 0.0], [-10.018, -2.834, 0.0], [-6.011, -2.834, 0.0], [-2.004, -4.25, 2.004], [-6.011, -9.918, 2.004], [-6.011, 1.417, 2.004], [-10.018, -4.25, 2.004], [-6.011, -4.25, 2.004], [-4.007, -11.334, 2.004], [-4.007, -5.667, 2.004], [-8.014, -5.667, 2.004], [-8.014, 0.0, 2.004], [-4.007, 0.0, 2.004], [-8.014, 4.25, 4.007], [-4.007, -7.084, 4.007], [-8.014, -7.084, 4.007], [-8.014, -1.417, 4.007], [-4.007, -1.417, 4.007], [-10.018, -2.834, 4.007], [-2.004, -2.834, 4.007], [-6.011, -2.834, 4.007], [-6.011, 2.834, 4.007], [-6.011, -8.501, 4.007], [-10.018, -4.25, 6.011], [-2.004, -4.25, 6.011], [-6.011, -4.25, 6.011], [-6.011, 1.417, 6.011], [-6.011, -9.918, 6.011], [-8.014, 0.0, 6.011], [-4.007, -11.334, 6.011], [-4.007, 0.0, 6.011], [-8.014, -5.667, 6.011], [-4.007, -5.667, 6.011], [-8.068, -1.424, 7.902], [-8.026, 4.111, 7.92], [-4.022, -1.531, 7.929], [-7.971, -7.079, 8.072], [-5.903, -8.395, 7.967], [-5.959, 2.843, 8.0], [-6.107, -2.832, 8.022], [-3.984, -6.958, 8.183], [-10.058, -2.842, 8.084], [-2.037, -3.015, 8.114], [-11.847, -5.489, 9.478], [-4.057, 0.141, 9.573], [-8.026, -5.257, 9.656], [-8.218, 0.026, 9.869], [-1.97, 1.24, 9.944], [-6.054, 1.354, 10.003], [-6.081, -3.982, 10.176], [-10.054, -4.183, 10.167], [-4.015, -5.247, 10.286], [-1.956, -4.025, 10.256], [-8.302, -1.476, 11.004], [-4.198, -7.286, 11.639], [-7.041, -2.43, 11.99], [-9.85, -1.344, 12.005], [-1.66, 1.235, 12.258], [-5.962, 2.046, 12.248], [-4.309, -7.197, 13.518], [-5.254, 3.38, 13.519], [-7.51, 1.772, 13.518], [-9.931, 0.047, 13.524], [-5.011, 0.798, 13.531], [-2.36, -0.175, 13.547], [-4.121, -9.908, 13.558], [-7.107, -3.535, 13.562], [-4.497, -4.564, 13.55], [-6.872, -6.236, 13.556], [-4.778, -1.898, 13.56], [-6.628, -8.93, 13.578], [-2.144, -2.888, 13.555], [-9.714, -2.557, 13.581], [-7.805, 4.428, 13.569], [-9.468, -5.228, 13.57], [-7.322, -0.938, 13.605], [-9.193, 1.528, 14.467], [-8.486, -6.462, 14.48], [-3.765, -3.132, 14.475], [-4.018, -0.474, 14.5], [-1.409, -1.475, 14.495], [-6.116, -4.814, 14.496], [-11.085, -5.485, 14.504], [-5.935, -7.466, 14.521], [-3.527, -5.777, 14.516], [-8.741, -3.818, 14.527], [-3.314, -8.475, 14.544], [-4.254, 2.184, 14.558], [-6.597, 0.517, 14.556], [-6.854, 3.206, 14.55], [-8.946, -1.148, 14.589], [-6.338, -2.143, 14.602], [-1.663, 1.194, 14.672], [-2.766, -4.383, 15.471], [-7.753, -5.06, 15.485], [-3.034, -1.698, 15.48], [-5.154, -6.046, 15.494], [-10.356, -4.037, 15.501], [-8.474, 2.937, 15.488], [-7.501, -7.711, 15.504], [-10.095, -6.702, 15.499], [-2.573, -7.051, 15.521], [-8.208, 0.293, 15.514], [-5.356, -3.406, 15.52], [-5.592, -0.71, 15.531], [-5.859, 1.955, 15.532], [-4.915, -8.684, 15.551], [-0.658, -0.069, 15.545], [-3.293, 0.942, 15.554], [-7.977, -2.4, 15.554], [-10.11, -6.708, 17.492], [-7.51, -7.713, 17.502], [-4.924, -8.704, 17.532], [-10.358, -4.042, 17.499], [-5.868, 1.957, 17.515], [-3.288, 0.952, 17.531], [-0.678, -0.055, 17.521], [-8.22, 0.286, 17.5], [-5.62, -0.713, 17.515], [-3.043, -1.709, 17.482], [-8.474, 2.946, 17.486], [-7.994, -2.388, 17.522], [-5.388, -3.389, 17.501], [-2.794, -4.383, 17.477], [-7.763, -5.054, 17.485], [-5.166, -6.044, 17.494], [-2.58, -7.05, 17.508], [-10.124, -6.713, 19.497], [-7.53, -7.713, 19.507], [-4.942, -8.711, 19.524], [-10.364, -4.046, 19.502], [-5.88, 1.958, 19.509], [-3.286, 0.96, 19.522], [-0.696, -0.042, 19.516], [-8.237, 0.288, 19.498], [-5.645, -0.71, 19.509], [-3.053, -1.708, 19.494], [-8.475, 2.958, 19.492], [-8.004, -2.38, 19.512], [-5.411, -3.377, 19.503], [-2.819, -4.375, 19.486], [-7.766, -5.045, 19.493], [-5.174, -6.045, 19.499], [-2.586, -7.046, 19.505], [-9.378, -5.288, 20.475], [-6.785, -6.286, 20.481], [-4.195, -7.285, 20.49], [-9.617, -2.621, 20.481], [-5.136, 3.382, 20.483], [-6.551, -8.95, 20.497], [-3.958, -9.954, 20.491], [-7.494, 1.715, 20.475], [-4.9, 0.715, 20.486], [-2.306, -0.288, 20.486], [-7.728, 4.379, 20.48], [-7.258, -0.954, 20.479], [-4.663, -1.955, 20.479], [-2.072, -2.952, 20.471], [-7.021, -3.623, 20.48], [-4.427, -4.619, 20.476], [-9.852, 0.049, 20.47], [-8.632, -3.864, 21.454], [-6.034, -4.863, 21.456], [-3.443, -5.858, 21.456], [-8.87, -1.192, 21.443], [-8.395, -6.526, 21.457], [-5.805, -7.523, 21.476], [-3.21, -8.527, 21.467], [-6.748, 3.138, 21.457], [-4.156, 2.14, 21.467], [-1.561, 1.136, 21.468], [-10.984, -5.533, 21.456], [-6.514, 0.472, 21.452], [-3.917, -0.531, 21.454], [-1.323, -1.534, 21.461], [-6.274, -2.196, 21.457], [-3.678, -3.197, 21.458], [-9.104, 1.472, 21.444], [-6.767, 3.134, 23.457], [-4.181, 2.152, 23.465], [-1.56, 1.147, 23.463], [-10.998, -5.525, 23.45], [-6.508, 0.478, 23.444], [-3.924, -0.531, 23.445], [-1.342, -1.524, 23.467], [-8.878, -1.201, 23.431], [-6.278, -2.197, 23.451], [-3.688, -3.192, 23.466], [-9.119, 1.481, 23.44], [-8.64, -3.866, 23.453], [-6.044, -4.862, 23.458], [-3.454, -5.858, 23.456], [-8.399, -6.527, 23.458], [-5.831, -7.529, 23.485], [-3.235, -8.526, 23.468]]}, "structure_relaxed_in_r2scan": {"lattice_angstrom": [[-8.015, 5.667, 0.0], [-4.007, -11.334, 0.0], [4.708, -0.934, 42.607]], "species": ["O", "O", "O", "O", "O", "O", "O", "O", "O", "O", "O", "O", "O", "O", "O", "O", "O", "Co", "Co", "Co", "Co", "Co", "Co", "Co", "Co", "Co", "Co", "Co", "Co", "Co", "Co", "Co", "Co", "Co", "O", "O", "O", "O", "O", "O", "O", "O", "O", "O", "O", "O", "O", "O", "O", "O", "O", "Zn", "Zn", "Zn", "Zn", "Zn", "Zn", "Zn", "Zn", "O", "Se", "Se", "Se", "Se", "Se", "Se", "Se", "Zn", "Se", "Se", "Zn", "Se", "Se", "Se", "Zn", "Zn", "Zn", "Zn", "Zn", "Zn", "Zn", "Zn", "Zn", "Se", "Se", "Se", "Se", "Se", "Se", "Se", "Se", "Se", "Se", "Zn", "Zn", "Zn", "Zn", "Zn", "Se", "Se", "Se", "Se", "Se", "Zn", "Zn", "Zn", "Zn", "Zn", "Se", "Se", "Se", "Se", "Se", "Zn", "Zn", "Zn", "Zn", "Zn", "Se", "Se", "Se", "Se", "Se", "Zn", "Zn", "Zn", "Zn", "Zn", "Se", "Se", "Se", "Se", "Se", "Zn", "Zn", "Zn", "Zn", "Zn", "Se", "Se", "Se", "Se", "Se", "Zn", "Zn", "Zn", "Zn", "Zn", "Se", "Se", "Se", "Se", "Se", "Zn", "Zn", "Zn", "Zn", "Zn", "Se", "Se", "Se", "Se", "Zn", "Zn", "Zn", "Se", "Zn", "Zn", "Zn", "Zn", "Zn", "Zn", "Se", "Se", "Se", "Se", "Zn", "Se", "O", "Se", "Zn", "Zn", "Zn", "Zn", "O", "O", "O", "O", "O", "O", "O", "O", "O", "O", "O", "O", "O", "O", "O", "O", "O", "Co", "Co", "Co", "Co", "Co", "Co", "Co", "Co", "Co", "Co", "Co", "Co", "Co", "Co", "Co", "Co", "Co", "O", "O", "O", "O", "O", "O", "O", "O", "O", "O", "O", "O", "O", "O", "O", "O", "O", "Pd", "Pd", "Pd", "Pd", "Pd", "Pd", "Pd", "Pd", "Pd", "Pd", "Pd", "Pd", "Pd", "Pd", "Pd", "Pd", "Pd", "O", "O", "O", "O", "O", "O", "O", "O", "O", "O", "O", "O", "O", "O", "O", "O", "O", "Co", "Co", "Co", "Co", "Co", "Co", "Co", "Co", "Co", "Co", "Co", "Co", "Co", "Co", "Co", "Co", "Co", "O", "O", "O", "O", "O", "O", "O", "O", "O", "O", "O", "O", "O", "O", "O", "O", "O", "Pd", "Pd", "Pd", "Pd", "Pd", "Pd", "Pd", "Pd", "Pd", "Pd", "Pd", "Pd", "Pd", "Pd", "Pd", "Pd", "Pd"], "cartesian_positions_angstrom": [[-5.587, -5.927, -17.19], [-8.653, 0.411, -17.173], [-3.209, -4.228, -17.17], [-3.708, 1.104, -17.156], [-5.836, -3.221, -17.165], [-6.278, 2.109, -17.154], [-2.983, -6.919, -17.162], [-5.351, -8.582, -17.157], [-10.776, -3.918, -17.154], [-8.177, -4.903, -17.156], [-1.102, 0.091, -17.14], [-3.48, -1.589, -17.144], [-7.968, -7.574, -17.141], [-6.07, -0.565, -17.127], [-8.927, 3.122, -17.14], [-8.412, -2.236, -17.131], [-6.566, 4.747, -17.117], [-7.911, 1.857, -16.25], [-4.841, -4.492, -16.243], [-2.735, -0.149, -16.207], [-2.256, -5.481, -16.195], [-7.204, -6.151, -16.181], [-4.59, -7.153, -16.186], [-4.356, -9.799, -16.17], [-6.991, -8.809, -16.166], [-7.426, -3.475, -16.166], [-5.092, -1.817, -16.156], [-7.676, -0.798, -16.145], [-10.041, -2.502, -16.166], [-9.78, -5.158, -16.168], [-5.31, 0.882, -16.145], [-2.504, -2.822, -16.137], [-8.168, 4.515, -16.124], [-5.548, 3.521, -16.12], [-3.868, -5.707, -15.244], [-6.433, -4.739, -15.233], [-6.949, 0.666, -15.191], [-1.979, 1.29, -15.198], [-4.318, -0.391, -15.182], [-4.568, 2.292, -15.182], [-3.625, -8.38, -15.188], [-8.797, -6.345, -15.176], [-6.208, -7.386, -15.18], [-6.687, -2.025, -15.159], [-9.356, -1.074, -15.166], [-9.483, 1.619, -15.169], [-9.019, -3.76, -15.157], [-11.408, -5.38, -15.158], [-7.216, 3.224, -15.151], [-4.16, -3.106, -15.143], [-1.831, -1.376, -15.121], [-7.986, 1.862, -13.712], [-3.112, -0.876, -13.626], [-5.061, -4.264, -13.544], [-10.147, -0.913, -13.386], [-8.289, -4.631, -13.409], [-5.98, -7.526, -13.246], [-11.67, -5.28, -13.243], [-6.546, -1.812, -13.117], [-6.741, -3.686, -12.83], [-1.974, 1.342, -13.074], [-8.104, -0.173, -12.333], [-4.198, -6.18, -12.297], [-10.232, -3.622, -12.165], [-7.991, -6.784, -12.092], [-8.017, 3.974, -12.068], [-4.346, -1.784, -11.913], [-5.829, 3.197, -11.559], [-2.007, 1.267, -10.282], [-2.084, -4.014, -10.037], [-4.004, -0.172, -10.128], [-5.905, 1.426, -9.959], [-6.069, -4.094, -9.941], [-10.085, -4.493, -9.934], [-8.19, 5.377, -9.998], [-8.141, 0.308, -9.916], [-4.036, -5.393, -9.912], [-7.819, -5.675, -9.947], [-5.984, -8.588, -8.128], [-2.079, -2.849, -7.992], [-10.035, -2.763, -8.024], [-5.965, 2.83, -7.981], [-6.036, -2.766, -7.969], [-4.043, -7.083, -8.088], [-8.047, -1.347, -8.076], [-7.966, -7.122, -7.992], [-4.028, -1.376, -7.979], [-8.015, 4.178, -7.929], [-6.011, -4.25, -6.011], [-6.011, 1.417, -6.011], [-2.004, -4.25, -6.011], [-6.011, -9.918, -6.011], [-10.018, -4.25, -6.011], [-4.007, 0.0, -6.011], [-8.014, -5.667, -6.011], [0.0, 0.0, -6.011], [-4.007, -5.667, -6.011], [-8.014, 0.0, -6.011], [-4.007, -1.417, -4.007], [-8.014, -7.084, -4.007], [-8.014, 4.25, -4.007], [-4.007, -7.084, -4.007], [-8.014, -1.417, -4.007], [-6.011, -8.501, -4.007], [-6.011, -2.834, -4.007], [-10.018, -2.834, -4.007], [-2.004, -2.834, -4.007], [-6.011, 2.834, -4.007], [-6.011, -9.918, -2.004], [-6.011, -4.25, -2.004], [-10.018, -4.25, -2.004], [-2.004, -4.25, -2.004], [-6.011, 1.417, -2.004], [-4.007, -5.667, -2.004], [-4.007, 0.0, -2.004], [-8.014, 0.0, -2.004], [-4.007, -11.334, -2.004], [-8.014, -5.667, -2.004], [-4.007, -7.084, 0.0], [-4.007, -1.417, 0.0], [-8.014, -1.417, 0.0], [-8.014, 4.25, 0.0], [-8.014, -7.084, 0.0], [-2.004, -2.834, 0.0], [-6.011, -8.501, 0.0], [-6.011, 2.834, 0.0], [-10.018, -2.834, 0.0], [-6.011, -2.834, 0.0], [-2.004, -4.25, 2.004], [-6.011, -9.918, 2.004], [-6.011, 1.417, 2.004], [-10.018, -4.25, 2.004], [-6.011, -4.25, 2.004], [-4.007, -11.334, 2.004], [-4.007, -5.667, 2.004], [-8.014, -5.667, 2.004], [-8.014, 0.0, 2.004], [-4.007, 0.0, 2.004], [-8.014, 4.25, 4.007], [-4.007, -7.084, 4.007], [-8.014, -7.084, 4.007], [-8.014, -1.417, 4.007], [-4.007, -1.417, 4.007], [-10.018, -2.834, 4.007], [-2.004, -2.834, 4.007], [-6.011, -2.834, 4.007], [-6.011, 2.834, 4.007], [-6.011, -8.501, 4.007], [-10.018, -4.25, 6.011], [-2.004, -4.25, 6.011], [-6.011, -4.25, 6.011], [-6.011, 1.417, 6.011], [-6.011, -9.918, 6.011], [-8.014, 0.0, 6.011], [-4.007, -11.334, 6.011], [-4.007, 0.0, 6.011], [-8.014, -5.667, 6.011], [-4.007, -5.667, 6.011], [-8.08, -1.403, 7.92], [-8.05, 4.092, 7.906], [-4.027, -1.529, 7.913], [-7.953, -7.064, 8.081], [-5.852, -8.354, 7.921], [-5.957, 2.874, 7.987], [-6.106, -2.813, 8.028], [-3.97, -6.946, 8.182], [-10.101, -2.814, 8.056], [-2.098, -3.062, 8.167], [-11.84, -5.506, 9.456], [-4.053, 0.161, 9.535], [-7.98, -5.254, 9.695], [-8.306, 0.081, 9.893], [-1.961, 1.245, 9.899], [-6.069, 1.348, 9.97], [-6.048, -3.923, 10.227], [-10.043, -4.19, 10.138], [-4.003, -4.69, 11.478], [-1.936, -3.881, 10.394], [-8.361, -1.425, 11.007], [-4.28, -7.171, 11.584], [-7.097, -2.437, 11.906], [-9.958, -1.446, 11.902], [-1.644, 1.261, 12.206], [-5.961, 2.029, 12.208], [-4.308, -7.227, 13.512], [-5.254, 3.374, 13.501], [-7.501, 1.766, 13.507], [-9.935, 0.038, 13.497], [-5.005, 0.792, 13.519], [-2.348, -0.181, 13.521], [-4.112, -9.917, 13.532], [-7.112, -3.538, 13.516], [-4.454, -4.556, 13.447], [-6.869, -6.249, 13.511], [-4.751, -1.904, 13.528], [-6.621, -8.938, 13.558], [-2.132, -2.896, 13.55], [-9.72, -2.563, 13.541], [-7.796, 4.418, 13.548], [-9.459, -5.237, 13.552], [-7.309, -0.944, 13.571], [-9.182, 1.512, 14.453], [-8.475, -6.469, 14.462], [-3.745, -3.123, 14.47], [-4.008, -0.478, 14.484], [-1.394, -1.476, 14.48], [-6.125, -4.822, 14.452], [-11.075, -5.493, 14.492], [-5.93, -7.469, 14.509], [-3.514, -5.793, 14.499], [-8.733, -3.82, 14.5], [-3.311, -8.487, 14.519], [-4.252, 2.181, 14.546], [-6.591, 0.507, 14.543], [-6.849, 3.2, 14.538], [-8.942, -1.155, 14.548], [-6.33, -2.153, 14.566], [-1.655, 1.186, 14.643], [-2.761, -4.389, 15.458], [-7.73, -5.058, 15.456], [-3.028, -1.703, 15.472], [-5.155, -6.038, 15.465], [-10.346, -4.044, 15.489], [-8.467, 2.93, 15.478], [-7.506, -7.715, 15.497], [-10.088, -6.709, 15.489], [-2.573, -7.054, 15.496], [-8.206, 0.28, 15.497], [-5.346, -3.418, 15.484], [-5.588, -0.723, 15.509], [-5.855, 1.95, 15.519], [-4.909, -8.691, 15.532], [-0.654, -0.072, 15.531], [-3.285, 0.94, 15.535], [-7.97, -2.399, 15.522], [-10.108, -6.706, 17.482], [-7.511, -7.714, 17.491], [-4.918, -8.704, 17.511], [-10.351, -4.042, 17.485], [-5.865, 1.956, 17.501], [-3.286, 0.952, 17.513], [-0.675, -0.054, 17.508], [-8.218, 0.283, 17.485], [-5.616, -0.716, 17.495], [-3.042, -1.71, 17.472], [-8.472, 2.946, 17.477], [-7.99, -2.384, 17.496], [-5.383, -3.388, 17.473], [-2.786, -4.383, 17.464], [-7.75, -5.05, 17.465], [-5.168, -6.04, 17.469], [-2.58, -7.05, 17.487], [-10.123, -6.711, 19.493], [-7.53, -7.711, 19.499], [-4.94, -8.71, 19.512], [-10.362, -4.044, 19.494], [-5.879, 1.961, 19.503], [-3.284, 0.961, 19.511], [-0.694, -0.04, 19.508], [-8.235, 0.292, 19.488], [-5.642, -0.708, 19.497], [-3.05, -1.707, 19.488], [-8.473, 2.961, 19.489], [-8.003, -2.377, 19.495], [-5.408, -3.375, 19.485], [-2.816, -4.372, 19.478], [-7.765, -5.044, 19.481], [-5.173, -6.044, 19.484], [-2.584, -7.044, 19.491], [-9.377, -5.283, 20.472], [-6.785, -6.282, 20.474], [-4.195, -7.28, 20.48], [-9.616, -2.616, 20.473], [-5.136, 3.386, 20.482], [-6.551, -8.947, 20.49], [-3.957, -9.95, 20.485], [-7.495, 1.719, 20.474], [-4.901, 0.718, 20.481], [-2.307, -0.284, 20.482], [-7.728, 4.384, 20.479], [-7.258, -0.95, 20.471], [-4.664, -1.951, 20.472], [-2.072, -2.949, 20.47], [-7.021, -3.617, 20.469], [-4.429, -4.615, 20.467], [-9.852, 0.053, 20.465], [-8.634, -3.856, 21.452], [-6.039, -4.856, 21.452], [-3.448, -5.852, 21.451], [-8.874, -1.187, 21.444], [-8.397, -6.519, 21.46], [-5.807, -7.517, 21.471], [-3.213, -8.52, 21.463], [-6.751, 3.144, 21.461], [-4.159, 2.145, 21.467], [-1.564, 1.143, 21.467], [-10.987, -5.525, 21.459], [-6.517, 0.477, 21.452], [-3.922, -0.526, 21.454], [-1.328, -1.527, 21.464], [-6.278, -2.191, 21.451], [-3.684, -3.192, 21.456], [-9.109, 1.476, 21.448], [-6.771, 3.148, 23.468], [-4.186, 2.162, 23.472], [-1.564, 1.156, 23.468], [-11.003, -5.511, 23.463], [-6.515, 0.489, 23.452], [-3.933, -0.523, 23.454], [-1.348, -1.514, 23.479], [-8.884, -1.188, 23.443], [-6.286, -2.186, 23.456], [-3.692, -3.183, 23.473], [-9.125, 1.491, 23.454], [-8.642, -3.852, 23.462], [-6.056, -4.851, 23.462], [-3.459, -5.848, 23.459], [-8.408, -6.515, 23.471], [-5.837, -7.519, 23.487], [-3.236, -8.515, 23.47]]}}], "notes_on_the_results": {"notes": ["a negative interface energy may mean that the two crystals gain by reacting, or may come from where a free chemical potential was put in its range. The barrier is that of the arrangements found, and another search could give a different one", "the search could add or remove atoms at the chemical potentials given, as if from a reservoir, and the interface energy includes what that gained; had the two crystals been their only source, with pure elements left over, the same cells would give 1.46 J/m², or less if those elements reacted in turn", "the calculated gap is 0.2 to 0.4 eV narrower than the measured one"]}, "run_times": ["structure search with the learned potential PET-MAD, 3 runs (187 to 320 atoms): 965 to 2,220 s each on 16 vCPUs (AMD EPYC).", "r²SCAN relaxation in our DFT code, 2 runs (300 to 320 atoms): 533 to 1,200 s each on 60 vCPUs (AMD EPYC, Intel Xeon).", "r²SCAN single point in our DFT code (300 atoms): 4,336 s on 60 vCPUs (Intel Xeon).", "r²SCAN single point in our DFT code (320 atoms): 494 s on 60 vCPUs (AMD EPYC)."]}